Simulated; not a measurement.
{"formula": "Ba4In2O7", "space_group": "Cmcm", "property": "electric field gradients and quadrupole couplings", "method": {"name": "r²SCAN+rVV10", "program": "dft", "known_error": "In our tests on 74 crystals, 83 quadrupole couplings of various elements lay typically 10% from the measured ones, and within 25% four times in five, though small ones can be far off."}, "notes": ["The gradients are for atoms at rest. Vzz is the tensor's principal value of largest size. A coupling is the size of eQVzz/h, for the isotope's tabulated quadrupole moment Q (Stone, IAEA, INDC(NDS)-0833, 2021). A site's number counts its element's sites in the structure's order.", "Spin–orbit coupling is left out, which can move the gradients at and beside In. In our tests it moved some heavy elements' by next to nothing, and Bi's in Bi₂Se₃ by over half.", "The remaining notes are on the crystal's structure and ground state.", "The gap of an oxide of Zn, Cd, In or tetravalent Sn in r²SCAN+rVV10 is often half the real one."], "caution": "The crystal's structure or ground state is in some doubt; see the notes after the results.", "values": {"sites": {"Ba1": {"Vzz_1e21_V_per_m2": -5.33, "asymmetry": 0.73, "isotope": "137Ba", "quadrupole_coupling_size_MHz": 30.4, "highest_NQR_line_MHz": 16.5}, "Ba2": {"Vzz_1e21_V_per_m2": -20.4, "asymmetry": 0.14, "isotope": "137Ba", "quadrupole_coupling_size_MHz": 116, "highest_NQR_line_MHz": 58.3}, "Ba3": {"Vzz_1e21_V_per_m2": -20.5, "asymmetry": 0.13, "isotope": "137Ba", "quadrupole_coupling_size_MHz": 117, "highest_NQR_line_MHz": 58.7}, "Ba4": {"Vzz_1e21_V_per_m2": -9.53, "asymmetry": 0.57, "isotope": "137Ba", "quadrupole_coupling_size_MHz": 54.4, "highest_NQR_line_MHz": 28.6}, "In1": {"Vzz_1e21_V_per_m2": 5.34, "asymmetry": 0.01, "Vzz_axis": "along b (towards a neighbouring O)", "isotope": "115In", "quadrupole_coupling_size_MHz": 99.8, "highest_NQR_line_MHz": 16.6}, "In2": {"Vzz_1e21_V_per_m2": -1.13, "asymmetry": 0.14, "Vzz_axis": "along b (towards a neighbouring O)", "isotope": "115In", "quadrupole_coupling_size_MHz": 21.0, "highest_NQR_line_MHz": 3.5}, "O1": {"Vzz_1e21_V_per_m2": 3.11, "asymmetry": 0.05, "isotope": "17O", "quadrupole_coupling_size_MHz": 1.93, "highest_NQR_line_MHz": 0.578}, "O2": {"Vzz_1e21_V_per_m2": 5.39, "asymmetry": 0.01, "isotope": "17O", "quadrupole_coupling_size_MHz": 3.34, "highest_NQR_line_MHz": 1.0}, "O3": {"Vzz_1e21_V_per_m2": 3.18, "asymmetry": 0.06, "isotope": "17O", "quadrupole_coupling_size_MHz": 1.97, "highest_NQR_line_MHz": 0.591}, "O4": {"Vzz_1e21_V_per_m2": 6.34, "asymmetry": 0.27, "isotope": "17O", "quadrupole_coupling_size_MHz": 3.93, "highest_NQR_line_MHz": 1.16}}}, "structure": {"cell": {"a": 5.9, "b": 27.827, "c": 5.913}, "sites": [["Ba", "4c", 0, 0.0483, 0.25], ["Ba", "4c", 0, 0.1857, 0.25], ["Ba", "4c", 0, 0.3135, 0.25], ["Ba", "4c", 0, 0.4473, 0.25], ["In", "4c", 0, 0.611, 0.25], ["In", "4c", 0, 0.8754, 0.25], ["O", "4c", 0, 0.5369, 0.25], ["O", "4c", 0, 0.7941, 0.25], ["O", "4c", 0, 0.9545, 0.25], ["O", "16h", 0.2429, 0.3714, 0.5068]], "relaxed_in": "r²SCAN+rVV10", "starting_structure": "a calculated one from the Alexandria database"}, "ground_state": {"method": "r²SCAN+rVV10", "program": "dft", "energy_above_hull_meV_per_atom": 89, "magnetic_order": "none"}, "notes_on_the_results": {"notes": ["By Löwdin's projections, In1's p orbital along the axis of Vzz holds 0.44 electrons, and the two across it 0.44 each on average; In2's p orbital along the axis of Vzz holds 0.43 electrons, and the two across it 0.43 each on average. These counts move charge from anions to cations, so they compare only between sites with like neighbours, and to about 0.03 electron. In our tests an imbalance of under 0.2 electron followed the gradient poorly.", "The remaining notes are on the crystal's structure and ground state.", "Learned potentials relaxed some other structures of this formula and put them higher, and DFT didn't calculate them, so one may still be lower."]}, "run_times": {"this_property": ["r²SCAN+rVV10 single point with electric field gradients (26 atoms, 80 k-points): 18 s on 16 vCPUs (AMD EPYC).", "r²SCAN+rVV10 single point (26 atoms, 80 k-points): 20 s on 16 vCPUs (AMD EPYC).", "Together these used 10 vCPU-minutes."]}}